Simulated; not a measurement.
{"property": "migration barrier of a dopant or an impurity", "host": "Si", "host_structure": "diamond-cubic", "guest": "B", "defect": "interstitial B", "charge": -1, "unpaired_electrons": 0, "choice_of_charge": "A rough first look in r²SCAN tried the charges +3, +1 and −1, and set aside +3, for which it had no lowest form that held its carriers. This one was taken as the lowest of the rest over part of the gap. It needn't be the stable one at a given Fermi level.", "definition": "The highest point of the lowest path that was found on which the guest can travel without end in at least one direction, counted from the defect's lowest form (a form is a relaxed local minimum), at a fixed charge and spin. As for diffusion in equilibrium, the path needn't pass through that form, though a guest that starts there has to get out of it first. The guest may take a host atom's site while that atom stays beside it (within 3.3 Å for the lowest form, unless the path has a lower one, and about 4.7 Å on the way, or 0.3 Å more in the larger cell). It leaves out the energy to form the defect, and any trapping at others.", "method": "Plane-wave PAW DFT in our DFT code, on the host's r²SCAN lattice, with the supercell fixed and all atoms free. Forms were relaxed from many starts and joined by climbing-image elastic bands, in r²SCAN at 420 eV, in 64 sites with 2×2×2 k-points. The search then went on from its low forms and hops in 216 sites with one mean-value k-point. In all it took 186 relaxations and 139 bands in r²SCAN. r²SCAN's barrier is from single points on the deciding structures, at 520 eV with 2×2×2 k-points. HSE06's adds to each of those the change from r²SCAN to HSE06 in the 64-site cell, where both relaxed the forms and the bands. HSE06 had no search of its own. The barrier has no spin polarisation. Single points at 420 eV, with the searches' k-points, then tested the lowest form and the highest saddle against r²SCAN's triplet and, if that lay under 2.5 eV above, against a start with opposite spins. Warnings about magnetism can come from those. A charged cell has a uniform background, and no correction, which would nearly cancel in a barrier. There is no zero-point, thermal, spin–orbit or added dispersion term.", "known_errors": "Against measured barriers of interstitials, r²SCAN missed 13 in covalent semiconductors, mostly silicon, by 0.11 eV on average (at worst 0.75 too low); 5 of H, Li and He in TiO₂, SnO₂ and In₂O₃ by 0.42 eV on average (at worst 1.15 too low); and 10 loosely measured ones, most in nitrides, by 0.43 eV on average (at worst 1.15 too low). HSE06 did about as well. None was of a halogen or in HfO₂, ZrO₂ or Al₂O₃, and a measured barrier can include trapping or be along a harder direction. The search can miss a lower form or path. A second one, with other random starts and twice the effort, moved 3 of 97 barriers by over 0.1 eV. VASP, on the same structures, came within 0.02 eV of 18 r²SCAN barriers of closed-shell defects in hosts with a gap, on average, and 0.11 at worst.", "migration_barrier_eV": {"r2SCAN": 0.56, "HSE06": 0.69}, "r2SCAN_barrier_is_for_travel": "in all three dimensions", "directions": {"about": "These are r²SCAN's as relaxed, and those by extent count from form A. Directions and planes are in the conventional cell, and stand for their equivalents, which together may span more dimensions than one path does. All but the lowest had a lighter search, and so are upper bounds.", "r2SCAN_barriers_by_extent_of_travel_eV": {"in all three dimensions": 0.59}}, "path": {"about": "Structures and energies here are r²SCAN's as relaxed, before the final single points, and energies count from form A. A letter stands for all of a form's copies by symmetry, and a hop may be taken either way. Up to five of the lowest forms are listed, with those on the path. Other atoms than those named may lie well off their sites.", "forms": {"A": {"r2SCAN_energy_eV": 0.0, "is": "B 0.7 Å from a site of Si, with a displaced Si atom 1.9 Å from it. Nearest to the guest are 4 Si at 1.94 to 2.10 Å."}, "B": {"r2SCAN_energy_eV": 0.23, "is": "B 0.5 Å from a site of Si, with a displaced Si atom 2.0 Å from it. Nearest to the guest are 4 Si at 1.96 to 2.07 Å."}, "C": {"r2SCAN_energy_eV": 0.26, "is": "B between the sites. Nearest to the guest are 6 Si at 2.20 to 2.23 Å."}, "D": {"r2SCAN_energy_eV": 0.3, "is": "B between the sites. Nearest to the guest are 4 Si at 1.99 to 2.07 Å."}, "E": {"r2SCAN_energy_eV": 0.31, "is": "B 0.9 Å from a site of Si, with a displaced Si atom 1.9 Å from it. Nearest to the guest are 3 Si at 1.94 to 1.97 Å."}}, "hops": [{"hop": 1, "between": ["C", "A"], "largest_moves": "B by 1.7 Å and Si by 1.4 Å", "r2SCAN_energies_along_it_eV": [0.21, 0.28, 0.43, 0.59, 0.37, 0.18, 0.13, 0.0], "is_the_highest": true}], "a_sequence_of_hops_that_repeats": [1, 1], "at_the_highest_saddle": "Nearest to the guest are 3 Si at 1.89 to 1.99 Å."}, "other_spins_with_energies_over_this_lowest_form": [{"unpaired_electrons": 2, "lowest_form_eV": {"r2SCAN_in_the_smaller_cell": 0.28}, "top_of_its_path_eV": {"r2SCAN_in_the_smaller_cell": 0.72}}], "r2SCAN_as_relaxed_by_sites_in_the_supercell_eV": {"64": 0.6, "216": 0.59, "64, for the larger cell's form and saddle": 0.6}, "structures": {"about": "The cells are the host's r²SCAN ones. The atoms are those within 4.5 Å of the guest, in Å from it, as r²SCAN relaxed them. The saddle needn't lie beside the lowest form.", "space_group": "Fd-3m (227)", "conventional_cell_ang": [[5.444, 0.0, 0.0], [0.0, 5.444, 0.0], [0.0, 0.0, 5.444]], "supercell_ang": [[0.0, -16.332, 0.0], [-16.332, 0.0, 0.0], [0.0, 0.0, -16.332]], "lowest_form": ["B 0.00 0.00 0.00", "Si 0.14 1.32 1.41", "Si -1.54 -0.93 -0.88", "Si 1.02 1.48 -1.00", "Si 0.97 -1.04 1.54", "Si -0.35 -2.36 -2.31", "Si 2.44 -2.40 0.37", "Si 2.47 0.34 -2.39", "Si -1.95 1.98 2.12", "Si 2.24 2.99 0.43", "Si -3.01 0.36 -2.24", "Si -0.32 3.01 -2.25", "Si 2.22 0.41 3.03", "Si -3.01 -2.29 0.42", "Si -0.35 -2.31 3.07", "Si 1.03 -1.01 -3.67", "Si 1.02 -3.72 -0.96", "Si 3.78 -1.00 -0.97", "Si -1.71 1.73 -3.65", "Si -3.10 3.14 0.45", "Si 3.70 1.73 1.77", "Si -1.72 -3.71 1.78"], "highest_saddle": ["B 0.00 0.00 0.00", "Si -1.84 -0.46 -0.03", "Si 0.24 0.90 1.69", "Si 0.18 -1.64 -1.12", "Si 1.39 2.28 0.17", "Si 1.45 -0.41 -2.61", "Si 2.74 0.95 -1.20", "Si -2.94 1.00 -1.36", "Si 1.52 -0.45 3.05", "Si 1.41 -3.14 0.19", "Si 2.77 -1.78 1.56", "Si -1.35 2.28 -2.54", "Si -2.83 -1.78 1.60", "Si 0.00 3.64 -1.16", "Si -1.33 2.24 2.87", "Si 0.02 0.94 -3.91", "Si -1.33 -3.02 -2.44", "Si 4.10 -0.41 0.18", "Si -1.34 -3.09 2.89"]}, "warnings_in_any_run_including_those_set_aside": {"cutoff_below_recommended": "The cutoff of 420 eV is below the recommended 500 eV.", "neb_end_point": "The last end point has a residual force of 0.149 eV/Å, so the barrier from this end point is underestimated.", "barrier_in_doubt": "The path is highest at an end point, so it has no barrier, to the accuracy of force_tolerance.", "lost_moment": "An atom or the cell lost its initial magnetic moment.", "changed_spin": "The magnetic moment of an atom or the cell changed by 0.0 Bohr magnetons between two SCF runs.", "neb_electronic_states": "The barrier may be based on energies from two different electronic states.", "band_order_not_read": "Two electronic states cross at the path's highest point."}, "run_times": ["a first look at one charge, with several r²SCAN relaxations side by side, in our DFT code (65 atoms): 602 s on 16 vCPUs (AMD EPYC).", "a stretch of the search, which is many r²SCAN relaxations and elastic bands, in our DFT code, 10 runs (65 to 217 atoms): 376 to 7,200 s each on 16 vCPUs (AMD EPYC).", "r²SCAN single point, in our DFT code, 6 runs (65 atoms): 14 to 36 s each on 16 vCPUs (AMD EPYC).", "r²SCAN single point, at the higher cutoff and on the finer mesh, in our DFT code, 3 runs (217 atoms): 157 to 169 s each on 16 vCPUs (AMD EPYC).", "relaxations in r²SCAN and then in HSE06, in our DFT code (65 atoms): 242 s on 16 vCPUs (Intel Xeon).", "elastic bands in r²SCAN and then in HSE06, with their ends' relaxations, in our DFT code, 2 runs (65 atoms): 545 to 570 s each on 16 vCPUs (AMD EPYC).", "HSE06 single point, in our DFT code (65 atoms): 96 s on 16 vCPUs (AMD EPYC).", "r²SCAN single points that test a closed shell against spin-polarised states, in our DFT code (217 atoms): 358 s on 16 vCPUs (AMD EPYC).", "r²SCAN and HSE06 single points that test a closed shell against spin-polarised states, in our DFT code, 2 runs (65 atoms): 591 to 628 s each on 16 vCPUs (AMD EPYC)."]}